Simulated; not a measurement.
{"formula": "C12H8MnN4S2", "space_group": "C2/c", "property": "effective masses", "method": {"name": "r²SCAN+rVV10 without spin–orbit coupling or phonons, as the bare bands' conductivity masses, averaged over each edge's carriers at 300 K", "program": "The DFT code and BoltzTraP2 26.3.1", "known_error": "We have no test on magnets or on bands as narrow as its electrons' and holes', whose masses depend strongly on the functional, and whose real carriers often hop as small polarons."}, "notes": ["A carrier's mass is the harmonic mean over directions.", "The distance to the next band is the least at one k-point, among the states within 0.1 eV of the edge.", "The moments are held in their order, which a real crystal may have lost at 300 K. Another order, even of nearly the same energy, can halve or double a heavy mass.", "Values are capped at 50 mₑ. A heavier mass is only rough, and the interpolation's noise can make it far too light.", "Coordinates of k are in the reciprocal axes of the conventional cell.", "The remaining notes are on the crystal's structure and ground state.", "Without a U, the gap in r²SCAN+rVV10 of a compound with moments on an open d shell can be several times too narrow.", "r²SCAN+rVV10 can choose the wrong magnetic order, or give one to a crystal that really has none."], "caution": "Some of these results are doubtful; see the notes after them.", "values": {"electron_mass_mₑ": 3.1, "electron_masses_by_direction_mₑ": {"along a": 1.1, "normal to the ab plane": "over 50", "along b": "over 50"}, "electron_density_of_states_mass_mₑ": 6.7, "effective_density_of_conduction_states_at_300_K_per_cm3": 4.3e+20, "conduction_bottom_at": "zone-boundary point k = (0.5, 0.5, −0.5)", "distance_to_the_next_conduction_band_of_its_spin_eV": 0.11, "hole_mass_mₑ": "over 50", "hole_masses_by_direction_mₑ": {"along b": 46, "along a": "over 50", "normal to the ab plane": "over 50"}, "hole_density_of_states_mass_mₑ": 18, "effective_density_of_valence_states_at_300_K_per_cm3": 1.9e+21, "valence_top_at": "zone-boundary point k = (0, 0, 0.5)", "distance_to_the_next_valence_band_of_its_spin_eV": 0.48}, "structure": {"cell": {"a": 7.519, "b": 15.917, "c": 10.505, "beta": 91.04}, "sites": [["Mn", "4e", 0, 0.0904, 0.25], ["C", "8f", 0.0844, 0.2316, 0.889], ["C", "8f", 0.0877, 0.2792, 0.2198], ["C", "8f", 0.1592, 0.1531, 0.8697], ["C", "8f", 0.1749, 0.3527, 0.1849], ["C", "8f", 0.1801, 0.3019, 0.8536], ["C", "8f", 0.2001, 0.0302, 0.551], ["N", "8f", 0.1492, 0.0143, 0.1321], ["N", "8f", 0.1602, 0.2031, 0.1995], ["H", "8f", 0.0454, 0.2384, 0.569], ["H", "8f", 0.0895, 0.0966, 0.8963], ["H", "8f", 0.1155, 0.4138, 0.1993], ["H", "8f", 0.1289, 0.3648, 0.868], ["S", "8f", 0.2345, 0.4072, 0.5607]], "relaxed_in": "r²SCAN+rVV10", "starting_structure": "a measured one from the Crystallography Open Database"}, "ground_state": {"method": "r²SCAN+rVV10", "program": "dft", "energy_above_hull_meV_per_atom": 216, "magnetic_order": "antiferromagnetic"}, "notes_on_the_results": {"notes": ["Electrons, whose edge lies at the zone-boundary point k = (0.5, 0.5, −0.5): 1.06 mₑ along a, 70 normal to the ab plane and 450 along b, with a harmonic mean of 3.12. Their density-of-states mass, with all bands and valleys, is 6.66 mₑ. At the edge's own wavevector, the next band of its spin lies 0.15 eV higher. Among the states within 0.1 eV of the edge, that vertical distance falls to about 0.11 eV.", "The valence band comes within 0.02 eV of its top at the zone-boundary point k = (0.5, 0.5, −0.5) too.", "Holes, whose edge lies at the zone-boundary point k = (0, 0, 0.5): 45.7 mₑ along b, 110 along a and 2700 normal to the ab plane, with a harmonic mean of 97. Their band comes within 0.02 eV of that edge at the zone-boundary point k = (0.5, 0.5, −0.5), where the gap counts as direct. Their density-of-states mass, with all bands and valleys, is 18.1 mₑ. At the edge's own wavevector, the next band of its spin lies 0.52 eV lower. Among the states within 0.1 eV of the edge, that vertical distance falls to about 0.48 eV.", "The gap of these bands, 1.53 eV, is well under HSE06's, 3.06, so their edges may be other states than the real ones, or have other shapes."]}, "run_times": {"this_property": ["r²SCAN+rVV10 single point with band energies, 6 runs (54 atoms, 60 k-points, spin-polarised): from 50 s (bands at 2 k-points) to 5.9 min (bands at 320 k-points) on 16 vCPUs (AMD EPYC), summing to 20 min.", "BoltzTraP2, band interpolation and Boltzmann transport (54 atoms, 6 bands, 455 irreducible k-points): 3 s on 4 vCPUs (Intel Xeon).", "Together these used 5.2 vCPU-hours."]}}